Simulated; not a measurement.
{"material": "amorphous SiO₂/largely crystalline HfO₂ with an oxide layer of 50% Al and 50% Sn", "family": "dipole layers between amorphous silica and largely crystalline hafnia", "design": {"dopant": "Al", "codopant": "Sn", "share": 50}, "added_cations_1e14_per_cm2": {"Al": 3.63, "Sn": 3.63}, "method": "Learned potentials made this structure. NEP89 quenched the two films, and PET-MAD relaxed them, and then, with every mass set to 25 u, melted the middle of the stack at 5000 K, held it at 3200 K for 4.5 ps, cooled it to 1400 K in 9 ps and then to 100 K, and relaxed it. r²SCAN at 500 eV (PAW, Γ point, dipole correction) then relaxed it for up to 12 steps, towards 0.12 eV/Å. Atoms tagged 0 stayed where the potentials put them, and those tagged 2 moved as one body. The undoped stacks' and crystalline oxides' values were calculated beforehand in the DFT code, with the same PAW files. A threshold shift is the vacuum step of a blank, which is the same stack with a layer of HfO₂, less this stack's.", "check_against_measurements": "This method missed its check: for six elements, differences between mean shifts were 0.32 V off, where 0.25 was allowed and predicting no change gives 0.44. That supports a large change's direction, and not its size. The other quantities are unchecked. Measured with Al alone, in other stacks: +40 mV for each 10¹⁴/cm² (Suarez-Segovia et al., IEEE Electron Device Letters), and +0.12 V for 0.56 nm of its oxide (Zheng et al., IEEE Transactions on Electron Devices, 2022). No measured shift was compared for Sn.", "limits": "There is no silicon channel, gate metal or fixed charge, and the layer was put at the interface by hand. The potentials have no explicit long-range electrostatics. PET-MAD's energies favour large dipoles more than r²SCAN's do, so it probably exaggerates differences between layers. The slab's free faces can set its gap. The melt's height is fixed by an assumed volume for each oxide, which the added thickness mostly repeats.", "note": "This is one small glass. Its step scatters from glass to glass by 0.6 to 1.2 V, depending on the layer, so only the mean of many is a prediction. A state's shares are as the DFT code divides it among the atoms, and another division would give other shares.", "zero_of_the_shifts": "The blank only adds HfO₂ to HfO₂, which should shift nothing, yet its vacuum step lies 0.26 ± 0.05 V from that of the stack with no layer, for an unknown cause. So the zero of these shifts is unsure by about that much, and those from the blank were mostly more negative than the measured ones.", "threshold_shift_of_all_cells_V": {"mean": 0.034, "standard_error": 0.079, "cells": 118, "mean_from_the_stack_with_no_layer": 0.298}, "r2SCAN": {"vacuum_step_hafnia_less_silica_eV": 0.704, "slab_gap_eV": 2.482, "highest_filled_state_shares": {"O": 0.96, "Si": 0.0, "Hf": 0.0, "Al": 0.03, "Sn": 0.01}, "lowest_empty_state_shares": {"O": 0.59, "Si": 0.3, "Hf": 0.01, "Al": 0.01, "Sn": 0.09}, "threshold_shift_V": -2.224, "largest_force_left_eV_per_angstrom": 0.074, "dopants": {"Al": {"effective_coordination_number": 3.92, "oxygen_bond_angstrom": 1.772, "share_of_its_oxygens_on_Si": 0.31, "share_of_its_oxygens_on_Hf": 0.23}, "Sn": {"effective_coordination_number": 5.01, "oxygen_bond_angstrom": 2.059, "share_of_its_oxygens_on_Si": 0.18, "share_of_its_oxygens_on_Hf": 0.53}}, "Si_O_Si_bridges": 44, "oxygens_on_one_Si": 7, "O_O_bonds": 0}, "structure_from_the_learned_potentials": {"cell_angstrom": [10.5, 10.5, 29.0], "elements": "O Si O Si O O O Si O O Si Si O O Si Si O Si O Si O O O O O O Si O O Si Si O Si O O O O O O O O O Si O Si Si Si Si O O O O O O O O Si Si O O O O Si Si O O Si O O O O Si O O Hf O Hf O O O O O O O Hf Hf O Hf O O O O O O O O O O O Hf O Hf O O O Hf Hf O Hf O Hf O O O O Hf O O O O O Hf Hf Hf O Hf O Hf O O O O O Hf Hf O Hf Hf Hf O Hf O Hf O Al Al Sn O O O O O O O Al O Sn Sn O Al O Sn O O O O", "tags": "1001101011100111000101100011100111001000000110010111100010001011001111101211211111111112221221112222222121112221222121212221111122212112222111221111111111111111111111", "positions_angstrom": [[5.423, 1.014, 14.867], [8.084, 5.656, 6.622], [2.458, 1.23, 7.818], [1.189, 2.18, 11.123], [4.084, 6.076, 9.927], [4.621, 7.228, 5.527], [2.074, 2.9, 9.927], [8.967, 0.831, 7.206], [3.998, 7.137, 12.333], [5.329, 8.53, 10.579], [3.393, 3.449, 12.423], [7.81, 8.662, 6.824], [7.625, 8.585, 8.457], [8.438, 7.003, 10.639], [3.174, 6.28, 11.265], [6.535, 9.153, 9.642], [8.011, 5.58, 8.25], [2.859, 3.557, 5.789], [8.404, 7.239, 6.295], [8.011, 8.093, 11.778], [5.014, 1.647, 7.265], [9.085, 8.478, 12.917], [10.172, 2.553, 11.405], [6.356, 9.006, 6.192], [0.539, 3.223, 7.987], [4.599, 8.04, 7.99], [6.299, 2.597, 11.392], [9.568, 4.731, 10.417], [6.677, 7.517, 12.497], [5.016, 5.669, 5.941], [3.93, 6.607, 8.417], [6.727, 1.71, 12.638], [1.248, 7.318, 9.272], [2.76, 4.861, 11.92], [9.648, 1.973, 6.258], [4.716, 5.544, 7.519], [1.131, 0.615, 10.577], [10.43, 6.488, 8.974], [6.643, 5.344, 5.857], [5.637, 10.237, 8.78], [2.336, 6.854, 8.174], [2.965, 3.714, 7.4], [6.07, 1.26, 8.412], [7.538, 3.637, 11.246], [5.23, 8.191, 12.21], [10.417, 3.417, 6.468], [4.815, 8.59, 6.461], [8.837, 9.436, 14.274], [9.85, 0.458, 8.501], [7.649, 9.422, 10.83], [7.26, 9.751, 14.322], [2.275, 2.268, 12.286], [1.835, 7.09, 10.758], [3.967, 4.629, 5.194], [7.546, 1.38, 7.765], [0.984, 8.976, 9.066], [5.669, 9.93, 14.675], [3.644, 0.997, 6.676], [3.87, 9.921, 6.246], [9.304, 4.615, 6.237], [4.821, 3.27, 11.709], [1.226, 3.705, 5.485], [9.003, 5.95, 9.551], [9.105, 3.814, 11.671], [8.76, 9.914, 6.419], [3.258, 1.998, 5.429], [0.565, 10.427, 9.31], [4.938, 9.351, 13.287], [6.064, 2.029, 9.843], [9.316, 4.31, 13.164], [1.545, 10.44, 19.851], [2.073, 2.758, 8.353], [0.619, 2.777, 14.678], [3.234, 9.066, 21.984], [8.479, 3.544, 18.228], [10.289, 4.529, 18.473], [1.481, 7.952, 22.27], [1.292, 2.43, 20.132], [1.503, 7.747, 19.93], [4.08, 5.855, 15.288], [9.543, 7.109, 17.999], [8.573, 2.4, 20.05], [5.006, 2.41, 20.134], [3.298, 10.159, 18.034], [3.327, 0.946, 19.682], [3.351, 6.448, 19.675], [5.071, 10.37, 19.734], [10.232, 0.039, 23.372], [8.481, 4.137, 23.798], [4.98, 4.136, 23.806], [1.262, 7.561, 16.72], [8.483, 1.331, 23.747], [1.484, 9.391, 23.796], [4.992, 7.666, 20.172], [8.283, 5.081, 19.72], [10.278, 9.769, 18.183], [10.231, 9.067, 21.983], [8.48, 9.389, 23.798], [4.981, 6.579, 23.749], [3.233, 5.286, 23.374], [10.229, 1.289, 21.788], [3.234, 0.036, 23.375], [1.479, 6.58, 23.741], [8.516, 10.33, 19.974], [1.478, 1.332, 23.745], [10.225, 0.926, 19.61], [10.102, 6.134, 19.704], [6.694, 2.39, 18.219], [6.732, 0.037, 23.375], [3.234, 3.817, 21.984], [8.48, 2.701, 22.272], [8.482, 7.656, 20.169], [6.728, 3.818, 21.985], [3.233, 1.29, 21.792], [4.982, 9.388, 23.802], [1.638, 3.818, 18.706], [6.726, 6.54, 21.793], [0.594, 5.784, 14.979], [6.729, 9.068, 21.982], [1.65, 4.083, 16.608], [10.231, 6.539, 21.788], [8.48, 7.952, 22.272], [6.73, 5.286, 23.376], [1.692, 8.99, 18.307], [5.091, 5.115, 19.706], [8.435, 8.893, 18.48], [3.24, 5.104, 18.112], [5.108, 9.044, 17.986], [1.484, 4.138, 23.798], [3.233, 6.54, 21.791], [4.985, 1.33, 23.751], [9.851, 1.93, 17.795], [8.483, 6.578, 23.742], [5.016, 3.566, 18.343], [6.686, 6.347, 19.657], [10.233, 3.815, 21.983], [4.982, 7.95, 22.273], [1.483, 2.701, 22.271], [10.233, 5.286, 23.371], [6.919, 10.163, 18.028], [6.784, 0.988, 19.658], [3.458, 7.645, 18.025], [4.981, 2.7, 22.275], [6.73, 1.292, 21.791], [10.162, 4.265, 14.717], [6.794, 2.026, 14.401], [10.059, 1.345, 15.723], [9.882, 0.149, 14.12], [4.334, 3.193, 16.371], [5.181, 9.148, 16.003], [6.419, 3.892, 14.718], [8.174, 1.814, 15.428], [3.542, 3.426, 14.04], [6.702, 7.642, 18.156], [7.469, 4.898, 15.811], [1.516, 0.874, 16.25], [2.449, 6.006, 16.32], [2.49, 2.493, 15.719], [3.195, 2.448, 18.37], [4.744, 4.272, 15.056], [9.047, 4.154, 16.159], [9.824, 6.968, 16.01], [9.233, 8.829, 15.75], [8.084, 6.407, 15.273], [1.573, 5.285, 20.049], [6.745, 4.752, 17.47]]}, "structure_after_r2SCAN": {"cell_angstrom": [10.5, 10.5, 29.0], "elements": "O Si O Si O O O Si O O Si Si O O Si Si O Si O Si O O O O O O Si O O Si Si O Si O O O O O O O O O Si O Si Si Si Si O O O O O O O O Si Si O O O O Si Si O O Si O O O O Si O O Hf O Hf O O O O O O O Hf Hf O Hf O O O O O O O O O O O Hf O Hf O O O Hf Hf O Hf O Hf O O O O Hf O O O O O Hf Hf Hf O Hf O Hf O O O O O Hf Hf O Hf Hf Hf O Hf O Hf O Al Al Sn O O O O O O O Al O Sn Sn O Al O Sn O O O O", "tags": "1001101011100111000101100011100111001000000110010111100010001011001111101211211111111112221221112222222121112221222121212221111122212112222111221111111111111111111111", "positions_angstrom": [[5.508, 1.042, 14.755], [8.084, 5.656, 6.622], [2.458, 1.23, 7.818], [1.236, 2.132, 11.129], [4.069, 6.064, 9.918], [4.621, 7.228, 5.527], [2.078, 2.878, 9.919], [8.967, 0.831, 7.206], [3.974, 7.156, 12.292], [5.334, 8.472, 10.508], [3.458, 3.446, 12.319], [7.81, 8.662, 6.824], [7.625, 8.585, 8.457], [8.426, 6.918, 10.636], [3.15, 6.272, 11.252], [6.537, 9.14, 9.628], [8.011, 5.58, 8.25], [2.859, 3.557, 5.789], [8.404, 7.239, 6.295], [8.004, 8.027, 11.755], [5.014, 1.647, 7.265], [9.121, 8.404, 12.847], [10.207, 2.49, 11.349], [6.356, 9.006, 6.192], [0.539, 3.223, 7.987], [4.599, 8.04, 7.99], [6.335, 2.65, 11.32], [9.636, 4.649, 10.294], [6.651, 7.477, 12.456], [5.016, 5.669, 5.941], [3.93, 6.607, 8.417], [6.744, 1.715, 12.525], [1.243, 7.32, 9.266], [2.743, 4.84, 11.87], [9.648, 1.973, 6.258], [4.716, 5.544, 7.519], [1.148, 0.562, 10.605], [10.43, 6.488, 8.974], [6.643, 5.344, 5.857], [5.637, 10.237, 8.78], [2.336, 6.854, 8.174], [2.965, 3.714, 7.4], [6.07, 1.26, 8.412], [7.599, 3.657, 11.178], [5.222, 8.178, 12.144], [10.417, 3.417, 6.468], [4.815, 8.59, 6.461], [8.876, 9.461, 14.128], [9.85, 0.458, 8.501], [7.654, 9.372, 10.817], [7.323, 9.849, 14.052], [2.391, 2.216, 12.216], [1.814, 7.082, 10.751], [3.967, 4.629, 5.194], [7.546, 1.38, 7.765], [0.984, 8.976, 9.066], [5.738, 9.966, 14.487], [3.644, 0.997, 6.676], [3.87, 9.921, 6.246], [9.304, 4.615, 6.237], [4.878, 3.377, 11.568], [1.226, 3.705, 5.485], [9.02, 5.907, 9.536], [9.176, 3.784, 11.583], [8.76, 9.914, 6.419], [3.258, 1.998, 5.429], [0.497, 10.389, 9.378], [4.968, 9.44, 13.098], [6.078, 2.062, 9.795], [9.459, 4.332, 13.03], [1.736, 10.418, 19.462], [2.073, 2.758, 8.353], [0.807, 2.737, 14.444], [3.444, 9.086, 21.577], [8.705, 3.581, 17.906], [10.518, 4.573, 18.12], [1.692, 7.972, 21.863], [1.562, 2.415, 19.746], [1.673, 7.733, 19.489], [4.294, 5.909, 14.96], [9.807, 7.115, 17.605], [8.807, 2.401, 19.672], [5.118, 2.437, 19.716], [3.524, 10.086, 17.713], [3.506, 0.942, 19.291], [3.558, 6.42, 19.296], [5.281, 10.399, 19.401], [10.442, 0.059, 22.966], [8.691, 4.156, 23.392], [5.19, 4.156, 23.399], [1.446, 7.69, 16.215], [8.694, 1.35, 23.34], [1.694, 9.41, 23.389], [5.172, 7.726, 19.69], [8.519, 5.096, 19.366], [10.487, 9.846, 17.735], [10.441, 9.086, 21.576], [8.691, 9.408, 23.391], [5.192, 6.599, 23.342], [3.443, 5.306, 22.968], [10.439, 1.309, 21.381], [3.444, 0.055, 22.968], [1.689, 6.6, 23.334], [8.727, 10.335, 19.522], [1.688, 1.352, 23.338], [10.444, 0.926, 19.238], [10.348, 6.18, 19.328], [6.932, 2.423, 17.881], [6.942, 0.057, 22.968], [3.444, 3.836, 21.577], [8.69, 2.721, 21.866], [8.708, 7.679, 19.744], [6.938, 3.837, 21.578], [3.444, 1.309, 21.386], [5.192, 9.407, 23.395], [1.82, 3.822, 18.341], [6.937, 6.56, 21.386], [0.797, 5.802, 14.635], [6.94, 9.088, 21.576], [1.893, 4.143, 16.23], [10.442, 6.558, 21.381], [8.691, 7.972, 21.865], [6.94, 5.305, 22.97], [1.862, 9.007, 17.884], [5.323, 5.16, 19.389], [8.647, 8.908, 18.0], [3.488, 5.031, 17.795], [5.324, 8.996, 17.744], [1.695, 4.158, 23.391], [3.443, 6.56, 21.384], [5.195, 1.35, 23.344], [10.173, 2.015, 17.461], [8.693, 6.597, 23.335], [5.253, 3.614, 18.024], [6.946, 6.352, 19.254], [10.443, 3.834, 21.576], [5.192, 7.969, 21.867], [1.694, 2.72, 21.864], [10.443, 5.306, 22.965], [7.073, 10.158, 17.642], [7.007, 0.979, 19.267], [3.579, 7.535, 17.552], [5.191, 2.719, 21.868], [6.94, 1.311, 21.384], [10.427, 4.247, 14.517], [6.926, 2.019, 14.283], [10.294, 1.324, 15.455], [10.034, 0.05, 13.929], [4.656, 3.265, 16.102], [5.313, 9.068, 15.735], [6.628, 3.914, 14.446], [8.369, 1.782, 15.204], [3.71, 3.409, 13.9], [6.948, 7.632, 17.745], [7.687, 4.943, 15.498], [1.759, 0.784, 15.914], [2.7, 6.108, 16.038], [2.813, 2.424, 15.642], [3.322, 2.356, 17.841], [4.958, 4.333, 14.777], [9.246, 4.192, 15.885], [10.028, 7.009, 15.615], [9.167, 8.836, 15.619], [8.283, 6.435, 14.912], [1.809, 5.272, 19.692], [6.96, 4.816, 17.171]]}, "run_times": ["melt and quench of 2 cells with the learned potential PET-MAD, 64 runs (166 atoms): 2,218 to 4,771 s each on 4 vCPUs (AMD EPYC, Intel Xeon).", "r²SCAN relaxation, 128 runs (166 atoms): 93 to 1,556 s each on 16 vCPUs (AMD EPYC, Intel Xeon).", "HSE06 single point, 4 runs (166 atoms): 420 to 564 s each on 16 vCPUs (AMD EPYC)."]}